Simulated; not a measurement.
{"formula": "TlBe2CrF8", "space_group": "R-3", "property": "magnetocrystalline anisotropy and orbital moments", "method": {"name": "r²SCAN with spin–orbit coupling, in the projected form, by second variation", "program": "dft", "known_error": "On insulators with first-row d³ or high-spin d⁵ ions in our tests, it missed the measured anisotropy by up to 0.35 meV per magnetic atom. On eight of those in the DFT code, second variation missed by up to 0.13 meV, which was half of that crystal's measured value, and gave the wrong sign for one with a tiny anisotropy. r²SCAN has no unique form for spins that can tilt. On 60 random magnets with small cells, in the DFT code but with older PAW data and coarser k-meshes, the spin–orbit part in its multicollinear form, which we trust less, differed from the projected form's by a median of 21%, and had the other sign for 6. In the projected form, second variation came within 10% of self-consistent runs for 56 of the 58 of those that had both."}, "notes": ["These values belong to the calculated collinear order, which may well not be the real one, and another order would have others.", "The anisotropy is for 0 K, and includes the dipolar energy. We haven't tested the orbital moments against measurements.", "The remaining notes are on the crystal's structure and ground state.", "In our tests on five chlorides and bromides, the gap in r²SCAN with a U was up to 1.5 eV too narrow. We have tested no fluoride, whose gap may be several eV too narrow.", "r²SCAN+U can choose the wrong magnetic order, or give one to a crystal that really has none."], "caution": "Some of these results are doubtful; see the notes after them.", "structure": {"cell": {"a": 4.775, "c": 24.363}, "sites": [["Tl", "3a", 0, 0, 0], ["Be", "6c", 0, 0, 0.2363], ["Cr", "3b", 0, 0, 0.5], ["F", "6c", 0, 0, 0.2975], ["F", "18f", 0.0101, 0.3788, 0.8797]], "relaxed_in": "r²SCAN+U (U = 1 eV on Cr)", "starting_structure": "a calculated one from the Alexandria database"}, "values": {"anisotropy_constant_MJ_per_m3": -0.03, "anisotropy_energy_meV_per_magnetic_atom": -0.03, "easy_plane_at_right_angles_to": "c", "direction_is_clear_of_the_known_error": false, "spin_magnetisation_T": 0.22, "orbital_moments_μB": {"spins along c": {"Cr": -0.025}, "spins along a": {"Cr": -0.026}}}, "ground_state": {"method": "r²SCAN+U", "program": "dft", "energy_above_hull_meV_per_atom": 13, "magnetic_order": "ferromagnetic", "kind_of_order_is_decided_in_this_method": false}, "notes_on_the_results": {"notes": ["Spin–orbit coupling is added to the collinear state by second variation. In r²SCAN the spin moments within atomic spheres are Cr 2.41 μB. This calculation leaves out the U, so its moments and gap differ from the ground state's. Without spin–orbit coupling, and on a rough k-mesh, the gap is about 3.8 eV.", "The spins come out lying in the plane at right angles to c. Along c they cost 0.0304 meV per magnetic atom more, so K = −0.0304 MJ/m³. K is less than semilocal functionals usually miss by in an insulator, so which direction is easier isn't settled.", "In meV per magnetic atom, the energy along a less that along c is made of −0.0132 from spin–orbit coupling in second variation and −0.0172 from the dipolar fields between the atoms (without a sample's shape). Half the change in each element's spin–orbit energy is Tl −0.0004, Be +0.0000, Cr −0.0137, F +0.0009. That splits what two elements cause together equally between them, and would add up to the first part if second order were exact.", "Orbital moments are means over a site's atoms, projected on orthogonalised (Löwdin) atomic orbitals, in second variation, and positive where parallel to the atom's spin.", "The anisotropy field 2|K|/M would be 0.350 T, but no field, magnetic hardness or energy product is given as a value, since K's sign isn't settled.", "The dipolar part is summed over the spin density of the run without spin–orbit coupling. It leaves out each atom's field on itself, taking an atom to be all the points that lie nearest to it. With touching spheres as the atoms, it would be −0.0189 meV per magnetic atom, in place of −0.0172.", "In its projected form, r²SCAN sees the spin density only along the direction that is being tested, so a tilt of the spins away from that direction has no exchange field.", "The finest k-mesh has 512 points, with a smearing of 0.05 eV. The directions are compared by their free energies at that smearing. The PAW data and the cutoff, of 627 eV, are the defaults of the DFT code.", "The remaining notes are on the crystal's structure and ground state.", "The magnetic order is undecided, since the lowest states are too close to rank with confidence."]}, "run_times": {"this_property": ["r²SCAN single point (12 atoms, 64 k-points, spin-polarised): 15 s on 4 vCPUs (Intel Xeon).", "NumPy and SciPy, dipolar sum over the spin density: 9 s on 4 vCPUs (Intel Xeon).", "r²SCAN single point with force-theorem magnetic anisotropy, continued from the converged state, 2 runs (12 atoms, 64 k-points, spin-polarised): 39 s and 1.7 min (512-point k-mesh for the non-self-consistent bands) on 4 vCPUs (Intel Xeon).", "Together these used 11 vCPU-minutes."]}}